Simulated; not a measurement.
{"formula": "Mg4TiN4", "space_group": "P-1", "property": "point defect", "of": {"defect": "N vacancy", "site": ["N", "2i", 0.3404, 0.3196, 0.5267]}, "method": {"name": "r²SCAN supercell at one k-point, searched from several starting structures in PBEsol, corrected for its size, and set against HSE06's band edges", "program": "VASP 6.6.1, with our DFT code for the band edges and the permittivity, and pydefect 0.10.1 for the correction", "known_error": "Seven anion vacancies' levels were 0.6 eV from measured ones on average; formation energies were 0.5 eV off for Schottky and Frenkel pairs, nearly all in halides, and a like calculation of neutral oxygen vacancies was 0.8 eV off."}, "notes": ["Aligned by the mean electrostatic potential, HSE06's valence-band top lies 0.58 eV below r²SCAN's, and its conduction-band bottom 0.01 eV below r²SCAN's, whose gap is 2.22 eV with the supercell's settings. Unless it is said below, a deep level stays put while those edges move, so its depth changes by that edge's shift.", "The remaining notes are on the crystal's structure and ground state.", "The gap in r²SCAN is typically 20 to 30% too narrow, by our tests."], "caution": "Some of these results are doubtful; see the notes after them.", "structure": {"cell": {"a": 5.424, "b": 5.443, "c": 8.218, "alpha": 70.68, "beta": 83.59, "gamma": 68.87}, "sites": [["Mg", "2i", 0.2267, 0.3235, 0.2957], ["Mg", "2i", 0.2366, 0.5549, 0.9259], ["Mg", "2i", 0.242, 0.9793, 0.0867], ["Mg", "2i", 0.2548, 0.7401, 0.5028], ["Ti", "2i", 0.2222, 0.1072, 0.7301], ["N", "2i", 0.0063, 0.9148, 0.696], ["N", "2i", 0.01, 0.309, 0.8792], ["N", "2i", 0.3404, 0.3196, 0.5267], ["N", "2i", 0.4929, 0.8088, 0.8915]], "relaxed_in": "r²SCAN", "starting_structure": "a calculated one from the Materials Project"}, "values": {"host_band_gap_eV": 2.78, "stable_charges": [3, 2, 1, 0], "transition_levels": [{"charges": "+3/+2", "above_valence_band_eV": 0.44, "below_conduction_band_eV": 2.35}, {"charges": "+2/+1", "above_valence_band_eV": 1.32, "below_conduction_band_eV": 1.47}, {"charges": "+1/0", "above_valence_band_eV": 2.59, "below_conduction_band_eV": 0.19}], "formation_energy_with_fermi_level_at_valence_band_top_eV": {"+3": -3.12, "+2": -2.68, "+1": -1.37, "0": 1.23, "-1": 4.39}, "formation_energy_with_fermi_level_in_mid_gap_eV": 0.02, "growth_for_these_energies": {"favours_the_defect": "most", "chemical_potentials_from_elements_at_0_K_eV": {"N": -2.31}, "in_equilibrium_with": ["the phases into which the crystal would decompose, in its place", "elemental Mg", "solid Mg₃N₂ from the Materials Project"]}, "opposite_growth": {"chemical_potentials_from_elements_at_0_K_eV": {"N": -1.03}, "in_equilibrium_with": ["the phases into which the crystal would decompose, in its place", "N₂ gas at 1000 K and 1 bar"], "adds_to_formation_energy_eV": 1.28}, "unpaired_electrons": {"+3": 0, "+2": 1, "+1": 0, "0": 1}, "capture_of_a_carrier": {"charge_before": 2, "captures": "electron", "zero_phonon_line_eV": 1.47, "relaxation_energy_eV": 0.48, "mean_phonon_energy_meV": 52, "huang_rhys_factor": 9.2, "classical_barrier_to_nonradiative_capture_eV": 0.51, "emission_peak_if_radiative_eV": 0.99, "emission_width_at_300_K_eV": 0.43}}, "ground_state": {"method": "r²SCAN", "program": "our DFT code", "energy_above_hull_meV_per_atom": 34, "magnetic_order": "none"}, "notes_on_the_results": {"notes": ["Charges from +3 to −1 were calculated, in a supercell of 72 atoms whose images lie 10.2 Å apart. There, at one mean-value k-point, away from Γ, VASP relaxed 13 defect structures with PBEsol, and then, with r²SCAN, the best at each charge that the defect held. A relaxation stops, often at its first step in the second functional, once it is predicted to gain under 4 meV more in the first or 8 meV in the second, and that gain is counted. One that runs out of steps may have up to 50 meV left. The size correction (after Kumagai and Oba) uses a static permittivity of 11.7 to 13.0 by axis. Of three sites it is on the one that is lowest at a charge of +3, by 1.01 and 1.13 eV in PBEsol. Its other charges were started only there, and on another site its levels may differ. Of the four sites that N has, only three were calculated.", "No negative state was found to be stable in the gap (though the crossing (0/−1) lies only 0.38 eV inside the conduction band).", "At a charge of +3, its nearest Ti (at first 1.89 Å away) moves about 0.1 Å outwards, and its 3 nearest Mg (at first 2.05 to 2.11 Å away) move by 0.2 to 0.4 Å outwards. At a charge of +2, with one unpaired electron and 42% of the atoms' spin on one Ti, its nearest Ti (at first 1.89 Å away) moves about 0.05 Å outwards, and its 3 nearest Mg (at first 2.05 to 2.11 Å away) move about 0.2 Å outwards. At a charge of +1, its nearest Ti (at first 1.89 Å away) moves about 0.05 Å outwards, and its 3 nearest Mg (at first 2.05 to 2.11 Å away) move about 0.05 Å outwards. At a charge of 0, with one unpaired electron and 34% of the atoms' spin on one Ti, its nearest Ti (at first 1.89 Å away) moves about 0.05 Å outwards, and its 3 nearest Mg (at first 2.05 to 2.11 Å away) move about 0.05 Å outwards.", "These energies put the crystal 34 meV per atom above its competing phases of other formulas, so it is taken as level with them, which narrows the chemical potentials' range or fixes them.", "At a charge of +2 the defect can capture an electron from the conduction-band bottom, which frees 1.47 eV. The atoms then move, by 1.4 amu^½ Å in mass-weighted distance, and give 0.48 eV to phonons, so the emission peaks at 0.99 eV. Of that relaxation, 0.21 eV is the correction for the cell's size, mostly for the ions' polarisation beyond it. The motion and its forces are only those within the cell. By the forces that set off that motion, the phonons' mean energy is 52 meV, and so the Huang–Rhys factor is 9.2. That makes the band 0.37 eV wide at half its height in the cold, and 0.43 eV at 300 K. The two states' parabolas cross 0.51 eV up, which is the classical barrier to capture without light. Any error in HSE06's gap passes into these energies. Stiff modes rule the phonons' mean energy, so the Huang–Rhys factor is a lower bound. In our tests in GaN, this method's emission peaks were 0.15 to 0.9 eV too low.", "N₂ is taken as no richer than at 1000 K and 1 bar, and all else is at 0 K. With the Fermi level less than 1.37 eV above the valence-band top its energy is below zero, so it would form until it had pushed the Fermi level back.", "At a charge of −1, where it isn't stable, the last carriers may be the band's own, which only so small a cell holds near the defect. The level (+3/+2) lies inside r²SCAN's own valence band, and would leave the gap if it moved with that edge to HSE06's. By this method, the last hole at a charge of +3 is bound hardly more deeply, if at all, than one that traps itself in the perfect crystal, which gains 0.30 eV with its self-interaction avoided. So it may belong or pass to the host, and that charge may not be stable. HSE06 often makes so wide a gap too narrow, by a few tenths of an eV or, in the widest, by over 2 eV, so levels may lie further from one edge or both than is given, and one just inside the true gap may be missed. The edges' error also passes into the formation energies of charged states, and of those with a shallow or localised carrier."]}, "run_times": {"this_property": ["Our DFT code, r²SCAN single point (18 atoms, 60 k-points): 14 s on 4 vCPUs (Intel Xeon 6975P-C).", "Our DFT code, HSE06 single point with band energies (18 atoms, 60 k-points, bands at 1 k-point): 93 s on 16 vCPUs (Intel Xeon).", "Our DFT code, r²SCAN single point with band energies (18 atoms, 120 k-points, bands at 4 k-points): 26 s on 4 vCPUs (Intel Xeon Platinum 8488C).", "Our DFT code, r²SCAN DFPT Γ-point phonons, permittivity and Born charges with their ground state (18 atoms, 75 k-points, further k-points of its own for the field's response): 61 s on 16 vCPUs (AMD EPYC).", "pydefect, finite-size charge corrections, 18 runs: 2 to 3 s each on 4 vCPUs, summing to 40 s.", "Its runs, timed or not, include those on the perfect crystal, and any on an element, but not those behind its hull of competing phases."]}}